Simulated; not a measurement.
{"formula": "Ni2GeP", "space_group": "Pnma", "property": "relaxed structure and formation energy", "method": {"name": "r²SCAN", "program": "dft", "known_error": "On compounds other than oxides and halides in our tests, it missed measured formation enthalpies by 0.06 eV per atom and volumes by 1.6% on average. Its competing phases and elements may have used any of our builds. Put on one zero, their energies agreed within 0.13 meV per atom in nine of ten, but about one magnetic run in fifty ended in another state."}, "notes": ["A learned potential took the relaxation's first steps, and DFT finished it. No distortion of lower symmetry was looked for, except any that an order of spins or orbitals brings, so the crystal may be unstable against one.", "The hull is built from a list of measured and predicted phases of these elements, in the same method. Most of those were relaxed by a learned potential and then loosely by DFT, which in a few left the potential's cell as it was.", "In our tests the cohesive energies of 22 transition metals missed by 0.4 eV per atom on average, and a compound carries its elements' errors in proportion.", "The states at the Fermi level are averaged over about 0.1 eV.", "A label such as Ni1 counts that element's sites, in the structure's order.", "The formation energy is relative to ferromagnetic fcc Ni, diamond Ge and black P (measured enthalpies usually start from red P or else from white P, which lies higher)."], "structure": {"cell": {"a": 12.365, "b": 3.419, "c": 4.918}, "sites": [["Ni", "4c", 0.0891, 0.25, 0.0092], ["Ni", "4c", 0.1251, 0.25, 0.5075], ["Ge", "4c", 0.2926, 0.25, 0.2857], ["P", "4c", 0.4575, 0.25, 0.79]], "relaxed_in": "r²SCAN", "before_relaxation": {"source": "a guess, made by putting other elements into another crystal's structure, and relaxing or resizing it with learned potentials", "space_group": "Pnma", "cell": {"a": 12.477, "b": 3.408, "c": 4.897}, "sites": [["Ni", "4c", 0.0866, 0.25, 0.0104], ["Ni", "4c", 0.1251, 0.25, 0.5098], ["Ge", "4c", 0.293, 0.25, 0.2934], ["P", "4c", 0.4578, 0.25, 0.7921]]}}, "values": {"formation_energy_eV_per_atom": -0.382, "energy_above_hull_meV_per_atom": 12, "cohesive_energy_eV_per_atom": 4.52, "band_gap_eV": 0.0, "states_at_fermi_level_per_eV_per_atom": 0.3, "unenhanced_sommerfeld_coefficient_mJ_per_K2_per_mol_of_atoms": 0.7, "density_g_per_cm3": 7.06, "volume_Å3_per_atom": 12.99, "magnetic_order": "none", "dimensions_of_bonding": 3, "is_polar": false, "nearest_neighbours_Å": {"Ni–P": 2.19, "Ni–Ge": 2.34}, "neighbours": {"Ni1": "3 P (1 at 2.19 and 2 at 2.27 Å), 4 Ni (1 at 2.49, 1 at 2.51 and 2 at 2.79 Å) and 3 Ge (2 at 2.50 and 1 at 2.86 Å)", "Ni2": "3 P (2 at 2.26 and 1 at 2.30 Å), 3 Ge (1 at 2.34 and 2 at 2.41 Å) and 2 Ni at 2.49 and 2.51 Å", "Ge": "6 Ni (5 at 2.34 to 2.50 and 1 at 2.86 Å)", "P": "6 Ni at 2.19 to 2.30 Å"}, "shortest_distances_of_other_pairs_Å": {"Ge–Ge": 3.17}, "lowest_mixture_of_other_formulas": [{"formula": "Ni2P", "space_group": "Fm-3m", "share_of_atoms": 0.75, "formation_energy_eV_per_atom": -0.524, "structure_is_from": "Alexandria"}, {"formula": "Ge", "share_of_atoms": 0.25}], "energy_above_that_mixture_meV_per_atom": 12}, "notes_on_the_results": {"notes": ["Through its 3 P, each Ni shares edges with 3 Ni, and corners with 9 Ni (Ni–P–Ni 68 to 138°). That count leaves out Ge.", "The Ni₂P in the mixture lies 33 meV per atom below a measured form, which is in space group P-62m (COD 1537576).", "Another structure of this formula, one from Alexandria in space group Pbca, lies 4 meV per atom below the crystal, which counts as a tie, and its volume is about 2% smaller.", "The relaxed crystal is itself among the listed phases, one built by analogy with a form of Ni₂SnP.", "No lower state came from starting with parallel spins."]}, "run_times": {"relaxation_and_ground_state": ["The learned potential PET-OMat, first guess at the structure, which DFT may not use (16 atoms): 10 s on 4 vCPUs (AMD EPYC).", "r²SCAN single point, 4 runs (16 atoms): from 25 s (140 k-points, light settings) to 52 s (140 k-points, spin-polarised, light settings) on 4 vCPUs (Intel Xeon), summing to 2.5 min.", "r²SCAN single point (16 atoms, 420 k-points): 19 s on 16 vCPUs (Intel Xeon).", "r²SCAN relaxation, 2 runs (16 atoms, 6 steps): 17 s (216 k-points) and 25 s (420 k-points) on 16 vCPUs (Intel Xeon).", "r²SCAN single point with band energies (16 atoms, 216 k-points, bands at 186 k-points): 25 s on 16 vCPUs (Intel Xeon).", "Together these used 34 vCPU-minutes."]}}